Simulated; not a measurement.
{"formula": "BaGdAuTe3", "space_group": "Cmcm", "property": "orbital make-up of the electronic states", "method": {"name": "r²SCAN+rVV10, with Löwdin's projections of the states", "program": "our DFT code", "known_error": "In our tests on 61 crystals, our DFT code and VASP agreed within 0.05 eV on a centre and 1 point on a share nine times in ten, but another choice of orbitals often changes a share by 10 to 60% of itself, and typically moves a centre by 0.1 eV, or by 0.3 for an early metal's d and 0.7 for a metal's p."}, "notes": ["Our DFT code projects the states on free atoms' orbitals, made orthogonal by Löwdin's method, and our own script averages over energy, so counts and shares are approximate.", "A shell's centre is the mean energy of the middle 80% of its filled states, over all its element's atoms, and its marks are the means around their 10% and 90% points. Its count includes its share of the bonds, so a formally empty shell has one too.", "r²SCAN puts Gd's filled 4f states about 3 eV too high, and its empty ones too low.", "Energies are from the valence-band top, and states are counted down to −12 eV, or −17 for Ba 5p, Gd 5d, Te 5s and Te 5p. A shell may have gaps between its marks, so its centre is a mean and needn't be a level. Weight in a distant band can pull a mark far out, and the centre too.", "The shares of the highest filled and the lowest empty state are means over any states that are degenerate with them. Those within 0.3 eV can differ, since a flatter band nearby can outweigh that state.", "The rest of the states lies in shells that aren't named, such as most elements' outer s, or in no orbital, as between the atoms. Most metals' empty p shells aren't projected on, so their neighbours' counts and shares take in part of that weight.", "The empty d shell of Ba is projected on for the shares, and not for the counts.", "The d shells of Ba and Gd are wide enough to take in part of the neighbours' states, so their weight in the filled states can be too high.", "The remaining notes are on the crystal's structure and ground state.", "Without spin–orbit coupling, a narrow gap in r²SCAN+rVV10 of a compound of Sb, Te, Hg or Tl can be too wide as well as too narrow.", "With spin–orbit coupling a gap in r²SCAN+rVV10 is usually too narrow, so it needn't be nearer the real one than the gap without.", "r²SCAN+rVV10 can choose the wrong magnetic order, or give one to a crystal that really has none."], "caution": "The crystal's structure or ground state is in some doubt; see the notes after the results.", "structure": {"cell": {"a": 4.47, "b": 14.958, "c": 11.448}, "sites": [["Ba", "4c", 0, 0.2431, 0.25], ["Gd", "4a", 0, 0, 0], ["Au", "4c", 0, 0.5352, 0.25], ["Te", "4c", 0, 0.9209, 0.25], ["Te", "8f", 0, 0.359, 0.5527]], "relaxed_in": "r²SCAN+rVV10", "starting_structure": "a calculated one from the Open Quantum Materials Database"}, "values": {"filled_shells": {"Ba 5p": {"electrons_per_atom": 6.0, "centre_eV": -13.76, "lower_mark_eV": -13.9, "upper_mark_eV": -13.2}, "Gd 5d": {"electrons_per_atom": 2.0, "centre_eV": null, "lower_mark_eV": null, "upper_mark_eV": -1.3}, "Gd 4f": {"electrons_per_atom": 7.1, "centre_eV": -5.67, "lower_mark_eV": -5.7, "upper_mark_eV": -5.6}, "Au 5d": {"electrons_per_atom": 9.8, "centre_eV": -4.25, "lower_mark_eV": -5.0, "upper_mark_eV": -1.9}, "Te 5s": {"electrons_per_atom": 1.8, "centre_eV": -11.11, "lower_mark_eV": -11.7, "upper_mark_eV": -9.0}, "Te 5p": {"electrons_per_atom": 4.8, "centre_eV": -2.59, "lower_mark_eV": -4.8, "upper_mark_eV": -1.0}}, "shares_within_0.3_eV_of_the_valence_band_top_percent": {"Te 5p": 75, "Au 5d": 13, "Gd 4f": 4, "Ba 5d": 3, "Gd 5d": 2, "the rest": 2}, "shares_within_0.3_eV_of_the_conduction_band_bottom_percent": {"Gd 5d": 56, "Ba 5d": 22, "Te 5p": 7, "Gd 4f": 6, "Au 5d": 2, "Te 5s": 1, "the rest": 7}, "shares_of_the_highest_filled_state_percent": {"Te 5p": 79, "Au 5d": 13, "Gd 4f": 5, "Ba 5d": 2, "the rest": 1}, "shares_of_the_lowest_empty_state_percent": {"Gd 5d": 58, "Ba 5d": 24, "Te 5p": 5, "Au 5d": 3, "Gd 4f": 1, "Te 5s": 1, "the rest": 7}}, "ground_state": {"method": "r²SCAN+rVV10", "program": "our DFT code", "energy_above_hull_meV_per_atom": 0, "magnetic_order": "antiferromagnetic", "kind_of_order_is_decided_in_this_method": false}, "notes_on_the_results": {"notes": ["Part of Gd 5d lies far down, among the s bands, which pull its lower mark down to −9.7 eV, and can pull its centre too, which comes out at −3.22 eV, so neither is given as a value.", "The highest energy at which Ba 5p holds most of the states is −13.55 eV, and the next band begins 1.50 eV above that.", "These states are calculated without spin–orbit coupling, which would split Au 5d, Ba 5p, Gd 4f and Te 5p.", "The remaining notes are on the crystal's structure and ground state.", "The magnetic order is undecided, since the lowest states are too close to rank with confidence.", "The gap depends on the order: in r²SCAN+rVV10 and on the same k-points, another state, with a net moment of 7.0 μB per formula unit, has a gap that is 0.20 eV narrower."]}, "run_times": {"this_property": ["Our DFT code, r²SCAN+rVV10 single point with density of states, 2 runs (12 atoms, 147 k-points, 845-point k-mesh for the density of states, spin-polarised): 5.5 to 5.6 min each on 16 vCPUs (Intel Xeon).", "Of these, the runs added for the analysis of the shells (methods run: r²SCAN+rVV10) used 89 vCPU-minutes.", "Of these, the runs added for the analysis of the band edges (methods run: r²SCAN+rVV10) used 89 vCPU-minutes.", "A calculation may also rest on runs that weren't added for it."]}}